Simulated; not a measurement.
{"formula": "GeTe", "space_group": "R3m", "property": "the elastic constants, and the bulk, shear and Young's moduli", "method": {"name": "small strains, starting from the crystal as relaxed in revPBE", "program": "our DFT code", "run_in": "revPBE", "as_run": ["Our DFT code strained the relaxed crystal, in revPBE."], "by_quantity": ["bulk modulus: revPBE, Hill's mean"], "in_general": "The cell is strained slightly along each independent direction, its atoms are relaxed, and the elastic constants are read from the stresses, in the ground state's own method and magnetic order. The moduli are Hill's means for a dense polycrystal at 0 K. They say how a perfect crystal gives at first, and nothing of when it yields or breaks. Our DFT code, VASP or ABINIT gives the forces and stresses, and our own scripts fit the constants to them. Outside our DFT code they also relax the atoms, and they correct VASP's stress for its cutoff."}, "notes": ["Our DFT code strained the relaxed crystal, in revPBE."], "caution": "Some of these results are doubtful; see the notes after them.", "structure": {"cell": {"a": 4.25, "c": 11.202}, "sites": [["Ge", "3a", 0, 0, 0], ["Te", "3a", 0, 0, 0.4642]], "relaxed_in": "revPBE", "starting_structure": "a calculated one from the Materials Project"}, "values": {"bulk_modulus_in_GPa": 26, "shear_modulus_in_GPa": 19, "Young's_modulus_in_GPa": 47}, "notes_on_the_results": {"notes": ["Elastic constants in GPa (atoms relaxed under strains of about 1%, x along a and y in the plane of a and b): C₁₁ = 77.7, C₁₂ = 16.2, C₁₃ = 14.1, C₃₃ = 24.9, C₄₄ = 19.4, C₁₄ = −12.2.", "A polycrystal, by Hill's mean: bulk modulus 26.1 GPa, shear modulus 19.4 GPa, Young's modulus 46.5 GPa, Poisson's ratio 0.20. The crystal is so anisotropic that the mean is only a rough guide, since Reuss's and Voigt's bounds put the shear modulus between 15.8 and 23.0 GPa."]}, "run_times": {"this_calculation": ["Our DFT code, revPBE relaxation in a fixed cell for the elastic constants, 5 runs (2 atoms, 1,024 k-points): from 4 s (1 step) to 12 s (4 steps) on 4 vCPUs (AMD EPYC), summing to 50 s."]}}